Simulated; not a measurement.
{"formula": "SrAgInF6", "space_group": "P4_2nm", "property": "infrared spectrum", "method": {"name": "r²SCAN, from the harmonic vibrations at Γ and the Born charges", "program": "dft", "known_error": "In our tests of r²SCAN on 200 measured infrared and Raman lines of 41 crystals, half of the frequencies were within 1.6% and nine in ten within 7%, soft ones worst, but no intensity was compared with a measurement."}, "notes": ["By symmetry, the optical modes are 3B1 + 9B2, seen in Raman spectra alone; 8A1 + 14E, seen in both Raman and infrared spectra; and 3A2, seen in neither.", "Only a few kinds of bond are examined in naming a mode's motion, so it may also stretch others.", "The lines are at their harmonic, transverse frequencies, and a negative one is imaginary. Stability away from Γ wasn't calculated. Intensities are areas, averaged over directions and for a mole of the formula as it's written. A relative one has the largest as 100, and is null where symmetry forbids the line. Brackets give the direction of the field that is absorbed. Only the main shares of the kinetic energy are given.", "The remaining notes are on the crystal's structure and ground state.", "r²SCAN puts Cu's and Ag's filled d levels too high, so such a compound's gap is typically 1 to 2 eV too narrow, and can close."], "caution": "Some of these results are doubtful; see the notes after them.", "values": {"infrared_active_lines": 22, "strongest_line_cm-1": 421, "its_intensity_km_per_mol": 345, "total_intensity_km_per_mol": 1838, "highest_polar_longitudinal_frequency_cm-1": 512, "lines": [{"frequency_cm-1": -16, "symmetry": "B1", "relative_intensity": null, "raman_active": true, "kinetic_energy": "F 100%", "motion": "turns InF₆ groups"}, {"frequency_cm-1": 26, "symmetry": "E (⊥ c)", "relative_intensity": 1, "raman_active": true, "kinetic_energy": "Ag 46%, Sr 31%, F 22%"}, {"frequency_cm-1": 38, "symmetry": "A2", "relative_intensity": null, "raman_active": false, "kinetic_energy": "F 100%", "motion": "turns InF₆ groups"}, {"frequency_cm-1": 40, "symmetry": "E (⊥ c)", "relative_intensity": 0, "raman_active": true, "kinetic_energy": "In 39%, F 32%, Sr 19%", "motion": "shifts InF₆ groups"}, {"frequency_cm-1": 69, "symmetry": "B2", "relative_intensity": null, "raman_active": true, "kinetic_energy": "Ag 62%, Sr 16%"}, {"frequency_cm-1": 74, "symmetry": "E (⊥ c)", "relative_intensity": 25, "raman_active": true, "kinetic_energy": "F 50%, Ag 34%"}, {"frequency_cm-1": 92, "symmetry": "E (⊥ c)", "relative_intensity": 3, "raman_active": true, "kinetic_energy": "Ag 59%, F 25%"}, {"frequency_cm-1": 112, "symmetry": "A2", "relative_intensity": null, "raman_active": false, "kinetic_energy": "F 100%", "motion": "bends InF₆ groups"}, {"frequency_cm-1": 112, "symmetry": "A1 (∥ c)", "relative_intensity": 4, "raman_active": true, "kinetic_energy": "Ag 74%"}, {"frequency_cm-1": 124, "symmetry": "E (⊥ c)", "relative_intensity": 8, "raman_active": true, "kinetic_energy": "F 81%", "motion": "bends InF₆ groups"}, {"frequency_cm-1": 126, "symmetry": "B2", "relative_intensity": null, "raman_active": true, "kinetic_energy": "In 46%, Ag 27%, F 21%", "motion": "shifts InF₆ groups"}, {"frequency_cm-1": 131, "symmetry": "B1", "relative_intensity": null, "raman_active": true, "kinetic_energy": "F 100%", "motion": "bends InF₆ groups"}, {"frequency_cm-1": 133, "symmetry": "E (⊥ c)", "relative_intensity": 17, "raman_active": true, "kinetic_energy": "F 69%, Sr 26%"}, {"frequency_cm-1": 143, "symmetry": "B2", "relative_intensity": null, "raman_active": true, "kinetic_energy": "Sr 54%, F 25%"}, {"frequency_cm-1": 159, "symmetry": "E (⊥ c)", "relative_intensity": 7, "raman_active": true, "kinetic_energy": "F 40%, In 40%"}, {"frequency_cm-1": 177, "symmetry": "A1 (∥ c)", "relative_intensity": 17, "raman_active": true, "kinetic_energy": "Sr 57%, In 25%, F 17%"}, {"frequency_cm-1": 184, "symmetry": "E (⊥ c)", "relative_intensity": 18, "raman_active": true, "kinetic_energy": "F 53%, In 39%", "motion": "bends InF₆ groups"}, {"frequency_cm-1": 191, "symmetry": "B1", "relative_intensity": null, "raman_active": true, "kinetic_energy": "F 100%", "motion": "bends InF₆ groups"}, {"frequency_cm-1": 199, "symmetry": "A2", "relative_intensity": null, "raman_active": false, "kinetic_energy": "F 100%", "motion": "bends InF₆ groups"}, {"frequency_cm-1": 212, "symmetry": "E (⊥ c)", "relative_intensity": 9, "raman_active": true, "kinetic_energy": "F 64%, Sr 28%"}, {"frequency_cm-1": 234, "symmetry": "E (⊥ c)", "relative_intensity": 12, "raman_active": true, "kinetic_energy": "F 81%", "motion": "bends InF₆ groups"}, {"frequency_cm-1": 239, "symmetry": "A1 (∥ c)", "relative_intensity": 66, "raman_active": true, "kinetic_energy": "F 85%", "motion": "bends InF₆ groups"}, {"frequency_cm-1": 247, "symmetry": "E (⊥ c)", "relative_intensity": 43, "raman_active": true, "kinetic_energy": "F 89%", "motion": "bends InF₆ groups"}, {"frequency_cm-1": 249, "symmetry": "B2", "relative_intensity": null, "raman_active": true, "kinetic_energy": "F 87%", "motion": "bends InF₆ groups"}, {"frequency_cm-1": 266, "symmetry": "A1 (∥ c)", "relative_intensity": 13, "raman_active": true, "kinetic_energy": "F 86%", "motion": "bends InF₆ groups"}, {"frequency_cm-1": 291, "symmetry": "B2", "relative_intensity": null, "raman_active": true, "kinetic_energy": "F 92%", "motion": "bends InF₆ groups"}, {"frequency_cm-1": 297, "symmetry": "A1 (∥ c)", "relative_intensity": 30, "raman_active": true, "kinetic_energy": "F 93%", "motion": "bends InF₆ groups"}, {"frequency_cm-1": 337, "symmetry": "B2", "relative_intensity": null, "raman_active": true, "kinetic_energy": "F 86%", "motion": "bends InF₆ groups"}, {"frequency_cm-1": 360, "symmetry": "E (⊥ c)", "relative_intensity": 2, "raman_active": true, "kinetic_energy": "F 97%", "motion": "stretches In–F antisymmetrically"}, {"frequency_cm-1": 369, "symmetry": "A1 (∥ c)", "relative_intensity": 5, "raman_active": true, "kinetic_energy": "F 99%", "motion": "stretches In–F antisymmetrically"}, {"frequency_cm-1": 380, "symmetry": "B2", "relative_intensity": null, "raman_active": true, "kinetic_energy": "F 99%", "motion": "stretches In–F antisymmetrically"}, {"frequency_cm-1": 421, "symmetry": "E (⊥ c)", "relative_intensity": 100, "raman_active": true, "kinetic_energy": "F 85%", "motion": "stretches In–F antisymmetrically"}, {"frequency_cm-1": 439, "symmetry": "E (⊥ c)", "relative_intensity": 99, "raman_active": true, "kinetic_energy": "F 85%, In 15%", "motion": "stretches In–F antisymmetrically"}, {"frequency_cm-1": 446, "symmetry": "A1 (∥ c)", "relative_intensity": 46, "raman_active": true, "kinetic_energy": "F 87%", "motion": "stretches In–F antisymmetrically"}, {"frequency_cm-1": 477, "symmetry": "B2", "relative_intensity": null, "raman_active": true, "kinetic_energy": "F 85%", "motion": "stretches In–F"}, {"frequency_cm-1": 503, "symmetry": "A1 (∥ c)", "relative_intensity": 6, "raman_active": true, "kinetic_energy": "F 99%", "motion": "stretches In–F symmetrically"}, {"frequency_cm-1": 515, "symmetry": "B2", "relative_intensity": null, "raman_active": true, "kinetic_energy": "F 93%", "motion": "stretches In–F"}]}, "structure": {"cell": {"a": 5.316, "c": 10.843}, "sites": [["Ag", "2a", 0, 0, 0], ["Sr", "2a", 0, 0, 0.3296], ["In", "2a", 0, 0, 0.6644], ["F", "4c", 0.1816, 0.1816, 0.518], ["F", "4c", 0.1846, 0.1846, 0.8078], ["F", "4c", 0.2235, 0.2235, 0.1696]], "relaxed_in": "r²SCAN", "starting_structure": "a calculated one from the Alexandria database"}, "ground_state": {"method": "r²SCAN", "program": "dft", "energy_above_hull_meV_per_atom": 66, "magnetic_order": "none"}, "notes_on_the_results": {"notes": ["The second strongest line, at 439 cm⁻¹, is 99% as strong as the strongest, so a small error could make them change places.", "The Born charges, as means over directions and each element's atoms, are 1.32 for Ag, 2.46 for Sr, 3.10 for In and −1.15 for F. A line's dipole needn't follow from the mean Born charges, since their principal values run from −1.68 to −0.70 for F.", "The lowest vibration at Γ, at 16i cm⁻¹, is too near zero to tell whether the crystal would distort."]}, "run_times": {"this_property": ["r²SCAN DFPT Γ-point phonons, permittivity and Born charges with their ground state (18 atoms, 75 k-points, further k-points of its own for the field's response): 71 s on 16 vCPUs (AMD EPYC)."]}}